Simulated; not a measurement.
{"formula": "Sr2O(OH)2", "space_group": "P-3m1", "property": "effective masses", "method": {"name": "r²SCAN+rVV10 without spin–orbit coupling or phonons, as the bare bands' conductivity masses, averaged over each edge's carriers at 300 K", "program": "The DFT code and BoltzTraP2 26.3.1", "known_error": "We have no test on bands as narrow as its holes', whose masses depend strongly on the functional, and whose real carriers often hop as small polarons, while in our tests the electrons' masses of 12 semiconductors were 8% off HSE06's."}, "notes": ["A carrier's mass is the harmonic mean over directions.", "The distance to the next band is the least at one k-point, among the states within 0.1 eV of the edge.", "The remaining notes are on the crystal's structure and ground state.", "The gap in r²SCAN+rVV10 is typically 20 to 30% too narrow, by our tests."], "values": {"electron_mass_mₑ": 0.49, "electron_masses_by_direction_mₑ": {"in the ab plane": 0.48, "along c": 0.51}, "electron_density_of_states_mass_mₑ": 0.48, "effective_density_of_conduction_states_at_300_K_per_cm3": 8.3e+18, "conduction_bottom_at": "Γ", "distance_to_the_next_conduction_band_eV": 2.66, "hole_mass_mₑ": 5.2, "hole_masses_by_direction_mₑ": {"in the ab plane": 3.6, "along c": 47}, "hole_density_of_states_mass_mₑ": 9.0, "effective_density_of_valence_states_at_300_K_per_cm3": 6.8e+20, "valence_top_at": "Γ", "distance_to_the_next_valence_band_eV": 0.0}, "structure": {"cell": {"a": 3.733, "c": 8.255}, "sites": [["Sr", "2d", "1/3", "2/3", 0.1781], ["O", "1a", 0, 0, 0], ["O", "2d", "1/3", "2/3", 0.6714], ["H", "2d", "1/3", "2/3", 0.5549]], "relaxed_in": "r²SCAN+rVV10", "starting_structure": "a calculated one, made by putting other elements into a structure from the Materials Project or the Crystallography Open Database and relaxing it with the learned potential PET-OMat"}, "ground_state": {"method": "r²SCAN+rVV10", "program": "dft", "energy_above_hull_meV_per_atom": 47, "magnetic_order": "none"}, "notes_on_the_results": {"notes": ["Two bands meet at the valence top, to within 5 meV."]}, "run_times": {"this_property": ["r²SCAN+rVV10 single point with band energies, 2 runs (7 atoms, 108 k-points): 7 s (bands at 73 k-points) and 8 s (bands at 68 k-points) on 4 vCPUs (Intel Xeon).", "r²SCAN+rVV10 single point with band energies, 3 runs (7 atoms, 108 k-points): from 5 s (bands at 272 k-points) to 9 s (bands at 320 k-points) on 16 vCPUs (Intel Xeon), summing to 20 s.", "BoltzTraP2, band interpolation and Boltzmann transport (7 atoms, 4 bands, 389 irreducible k-points): 11 s on 4 vCPUs (AMD EPYC).", "Together these used 7.1 vCPU-minutes."]}}